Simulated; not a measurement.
{"material": "amorphous Ca₀.₉Sc₀.₁O₁.₀₅ on Ge", "family": "amorphous insulators on silicon, germanium and other cubic channels", "design": {"channel": "Ge", "host": "Ca", "guest": "Sc", "share": 0.1, "nitrogen": 0}, "what": "one periodic stack of amorphous Ca₀.₉Sc₀.₁O₁.₀₅ and Ge(001), with two interfaces", "formula": "Ca59Sc6Ge88O84", "method": "A stack is periodic, with two abrupt interfaces on Ge(001), and has no native oxide, interlayer, hydrogen or fixed charge. The insulator has just enough extra anions to take the electrons of the faces' cut bonds. The insulator was melted and quenched between the faces by the learned potential PET-MAD, with every mass set to 25 u, under restraints that keep the channel whole, its back bonds free of anions, the anions apart and the film unpolarised. Then r²SCAN relaxed it for up to about eight steps at one k-point, with the channel's inner planes held, and lined up the two sides by the potentials at their atoms. The insulator's edges are medians over 6 cells of the glass alone, which PET-MAD quenched and r²SCAN relaxed. They are from PBE0 with 1/ε∞ of exact exchange, in one snapshot of PET-MAD's zero-point and 300 K vibrations. The channel's edges are HSE06's at r²SCAN's lattice, with the valence edge raised as spin–orbit coupling raises r²SCAN's. The code is our DFT code, but for the channel's lattice and spin–orbit shift and the glass's ε∞, which are VASP's.", "check_against_measurements": {"summary": "This method failed its check, against internal photoemission from one group on 12 channels and photoemission from seven groups on silicon. Between channels, a change in the insulator's conduction edge over the channel's valence edge was 0.68 eV off (root mean square), where 0.5 was allowed and predicting no change gives 0.70. A change of insulator was 0.69 eV off for electrons, against 0.64, and 0.87 for holes, against 0.92. Without silica, both were about twice as far off as predicting no change. Against internal photoemission, the conduction edges of insulators other than silica lay 0.5 eV too low on silicon, on average, and 0.5 eV too high on germanium. Barriers for holes were 0.7 eV too high on average, and Al₂O₃'s and HfO₂'s on silicon 0.9 to 2.3 eV too high. Nine of the alloy channels weren't compared, SiGe among them. The channel's gap, which the barrier for electrons subtracts, is unchecked, as are the density, the permittivity and the bonds.", "properties": {}}, "caveats": ["The potential feels no long-range field, and it sets where the ions near the interface end up, and so the interface's dipole. Melting eight pairs again in r²SCAN moved their mean barriers by up to 0.7 eV, and the standard errors leave that out.", "A stack has a gap if r²SCAN gives it over 0.3 eV at its one k-point. The others are averaged in, and the mean is unsound if they are the majority.", "By our own rule, a cell is partly crystallised if its cations' strongest Bragg peak is over half a perfect crystal's. Glassy ones have 0.15 to 0.4 of it, and some lie between.", "The hybrid's gaps of these glasses can miss those of real films by about 2 eV either way. Silica's is 9.9 eV against a measured 8.9 (Afanas'ev and Stesmans, 2000)."], "this_stack": {"electron_barrier_ev": 2.167, "hole_barrier_ev": 2.186, "r2scan_gap_at_one_k_point_ev": 0.909}, "mean_of_all_stacks": {"electron_barrier_ev": 2.109, "hole_barrier_ev": 2.244, "percent_with_a_gap": 80.0}, "partly_crystallised": false, "strongest_bragg_peak_of_the_cations": 0.286, "mean_atom_of_the_channel_faces": {"bonds_to_insulator_anions": 2.0, "bonds_to_insulator_cations": 0.0, "bonds_along_the_face": 0.0, "share_with_under_four_bonds": 0.0}, "largest_force_left_ev_angstrom": 0.104, "quench_ps": 14.1, "structure_from_learned_potential": {"lattice_angstrom": [[11.361, 0.0, 0.0], [0.0, 11.361, 0.0], [0.0, 0.0, 35.528]], "sites_fractional": [["Ge", 0.9727, 0.9809, 0.403], ["Ge", 0.2682, 0.2701, 0.3975], ["Ge", 0.0269, 0.5177, 0.407], ["Ge", 0.2323, 0.7322, 0.3943], ["Ge", 0.5256, 0.0199, 0.399], ["Ge", 0.7247, 0.2423, 0.4048], ["Ge", 0.4669, 0.4887, 0.3977], ["Ge", 0.7718, 0.7524, 0.4055], ["Ge", 0.1226, 0.3792, 0.3611], ["Ge", 0.3804, 0.1269, 0.3596], ["Ge", 0.1179, 0.8805, 0.3603], ["Ge", 0.3672, 0.6215, 0.355], ["Ge", 0.6192, 0.3776, 0.3622], ["Ge", 0.8631, 0.1259, 0.3635], ["Ge", 0.6358, 0.8709, 0.3628], ["Ge", 0.8809, 0.6182, 0.3638], ["Ge", 0.9963, 0.2479, 0.3226], ["Ge", 0.2504, 0.0012, 0.3209], ["Ge", 0.9975, 0.7485, 0.321], ["Ge", 0.2438, 0.4955, 0.3179], ["Ge", 0.5023, 0.2523, 0.3199], ["Ge", 0.75, 0.999, 0.3206], ["Ge", 0.5027, 0.7522, 0.3213], ["Ge", 0.7504, 0.4994, 0.3225], ["Ge", 0.125, 0.125, 0.2798], ["Ge", 0.375, 0.375, 0.2798], ["Ge", 0.125, 0.625, 0.2798], ["Ge", 0.375, 0.875, 0.2798], ["Ge", 0.625, 0.125, 0.2798], ["Ge", 0.875, 0.375, 0.2798], ["Ge", 0.625, 0.625, 0.2798], ["Ge", 0.875, 0.875, 0.2798], ["Ge", 0.0, 0.0, 0.2398], ["Ge", 0.25, 0.25, 0.2398], ["Ge", 0.0, 0.5, 0.2398], ["Ge", 0.25, 0.75, 0.2398], ["Ge", 0.5, 0.0, 0.2398], ["Ge", 0.75, 0.25, 0.2398], ["Ge", 0.5, 0.5, 0.2398], ["Ge", 0.75, 0.75, 0.2398], ["Ge", 0.125, 0.375, 0.1999], ["Ge", 0.375, 0.125, 0.1999], ["Ge", 0.125, 0.875, 0.1999], ["Ge", 0.375, 0.625, 0.1999], ["Ge", 0.625, 0.375, 0.1999], ["Ge", 0.875, 0.125, 0.1999], ["Ge", 0.625, 0.875, 0.1999], ["Ge", 0.875, 0.625, 0.1999], ["Ge", 0.0, 0.25, 0.1599], ["Ge", 0.25, 0.0, 0.1599], ["Ge", 0.0, 0.75, 0.1599], ["Ge", 0.25, 0.5, 0.1599], ["Ge", 0.5, 0.25, 0.1599], ["Ge", 0.75, 0.0, 0.1599], ["Ge", 0.5, 0.75, 0.1599], ["Ge", 0.75, 0.5, 0.1599], ["Ge", 0.125, 0.125, 0.1199], ["Ge", 0.375, 0.375, 0.1199], ["Ge", 0.125, 0.625, 0.1199], ["Ge", 0.375, 0.875, 0.1199], ["Ge", 0.625, 0.125, 0.1199], ["Ge", 0.875, 0.375, 0.1199], ["Ge", 0.625, 0.625, 0.1199], ["Ge", 0.875, 0.875, 0.1199], ["Ge", 0.0069, 0.9951, 0.0783], ["Ge", 0.2492, 0.2506, 0.08], ["Ge", 0.0007, 0.501, 0.0774], ["Ge", 0.2536, 0.7479, 0.0761], ["Ge", 0.504, 0.9964, 0.0792], ["Ge", 0.7521, 0.2499, 0.0796], ["Ge", 0.4973, 0.5048, 0.0792], ["Ge", 0.7539, 0.7472, 0.0794], ["Ge", 0.1304, 0.3766, 0.0381], ["Ge", 0.3789, 0.1262, 0.0418], ["Ge", 0.1319, 0.872, 0.0339], ["Ge", 0.3808, 0.6258, 0.0339], ["Ge", 0.6271, 0.3807, 0.0421], ["Ge", 0.8826, 0.1275, 0.0408], ["Ge", 0.63, 0.8696, 0.0391], ["Ge", 0.8769, 0.6277, 0.0365], ["Ge", 0.0206, 0.234, 0.9989], ["Ge", 0.2524, 0.0203, 0.9977], ["Ge", 0.9838, 0.7667, 0.9932], ["Ge", 0.27, 0.478, 0.9953], ["Ge", 0.4901, 0.2685, 0.0041], ["Ge", 0.7721, 0.9879, 0.0028], ["Ge", 0.534, 0.7318, 0.9939], ["Ge", 0.7359, 0.509, 0.999], ["O", 0.0826, 0.9802, 0.9056], ["O", 0.2459, 0.3232, 0.6509], ["Ca", 0.9413, 0.5413, 0.9249], ["O", 0.7322, 0.0398, 0.958], ["Ca", 0.7446, 0.9818, 0.5496], ["O", 0.3268, 0.0716, 0.504], ["O", 0.8316, 0.5931, 0.6182], ["O", 0.8811, 0.8863, 0.9846], ["O", 0.7, 0.7847, 0.5686], ["O", 0.979, 0.8219, 0.6147], ["O", 0.3896, 0.3753, 0.982], ["O", 0.9737, 0.6165, 0.7032], ["Ca", 0.768, 0.793, 0.6293], ["O", 0.1447, 0.4533, 0.7447], ["O", 0.5814, 0.1253, 0.5446], ["O", 0.2194, 0.6001, 0.6396], ["O", 0.6236, 0.7414, 0.8477], ["O", 0.7187, 0.699, 0.4479], ["Ca", 0.4627, 0.3315, 0.6378], ["O", 0.4633, 0.5242, 0.8842], ["Ca", 0.8815, 0.4173, 0.5907], ["Ca", 0.5178, 0.5839, 0.7381], ["O", 0.1435, 0.8739, 0.4922], ["Ca", 0.5038, 0.7383, 0.5656], ["O", 0.1916, 0.3644, 0.8224], ["O", 0.4408, 0.4081, 0.7169], ["Ca", 0.3799, 0.7066, 0.6522], ["Ca", 0.8295, 0.1591, 0.7725], ["O", 0.4066, 0.3277, 0.5751], ["Ca", 0.3389, 0.8559, 0.7321], ["Ca", 0.9908, 0.2476, 0.4536], ["Ca", 0.0538, 0.2198, 0.5743], ["O", 0.6746, 0.766, 0.6865], ["O", 0.961, 0.2231, 0.7223], ["Ca", 0.0342, 0.0268, 0.5228], ["O", 0.4388, 0.2758, 0.8126], ["O", 0.5227, 0.801, 0.9501], ["Ca", 0.9375, 0.0211, 0.6233], ["O", 0.6703, 0.0858, 0.8137], ["Ca", 0.2197, 0.6749, 0.4841], ["Sc", 0.6657, 0.1357, 0.8668], ["Ca", 0.4997, 0.762, 0.4569], ["Ca", 0.2989, 0.1225, 0.6802], ["Ca", 0.9686, 0.8582, 0.7889], ["Ca", 0.774, 0.2428, 0.9379], ["O", 0.6915, 0.3526, 0.5796], ["O", 0.6202, 0.1312, 0.4209], ["Ca", 0.7537, 0.4997, 0.4804], ["O", 0.0287, 0.6611, 0.5038], ["O", 0.5294, 0.0248, 0.883], ["O", 0.7962, 0.608, 0.8875], ["Ca", 0.4736, 0.347, 0.9205], ["Ca", 0.561, 0.4199, 0.8371], ["O", 0.9138, 0.3434, 0.7909], ["Ca", 0.2305, 0.9994, 0.7929], ["Ca", 0.0578, 0.2515, 0.669], ["O", 0.6323, 0.6128, 0.9773], ["Ca", 0.5305, 0.01, 0.9454], ["Ca", 0.0869, 0.7646, 0.8861], ["Ca", 0.0913, 0.2556, 0.7713], ["O", 0.3181, 0.0187, 0.9525], ["O", 0.7878, 0.3017, 0.4449], ["O", 0.8932, 0.8799, 0.5151], ["Ca", 0.7209, 0.9692, 0.7039], ["Ca", 0.6781, 0.5512, 0.573], ["O", 0.8634, 0.5164, 0.5331], ["O", 0.305, 0.7893, 0.4334], ["O", 0.8274, 0.1104, 0.8876], ["O", 0.0589, 0.2667, 0.5107], ["O", 0.1499, 0.8473, 0.7569], ["Ca", 0.1338, 0.6559, 0.7371], ["O", 0.2036, 0.5164, 0.9537], ["Ca", 0.2658, 0.4728, 0.6919], ["Ca", 0.627, 0.3293, 0.7165], ["Sc", 0.8051, 0.7111, 0.8445], ["Ca", 0.8157, 0.7008, 0.7303], ["Ca", 0.3324, 0.4093, 0.7752], ["Ca", 0.5124, 0.959, 0.6369], ["Ca", 0.2433, 0.4946, 0.8928], ["Ca", 0.384, 0.1245, 0.5738], ["O", 0.1281, 0.6367, 0.4199], ["O", 0.2931, 0.2955, 0.8993], ["O", 0.0193, 0.0351, 0.4468], ["Ca", 0.4269, 0.4908, 0.4914], ["O", 0.1787, 0.0467, 0.5725], ["O", 0.1415, 0.132, 0.9887], ["O", 0.3983, 0.7332, 0.5107], ["O", 0.5955, 0.4925, 0.5208], ["O", 0.3413, 0.6632, 0.715], ["O", 0.3644, 0.3817, 0.4166], ["O", 0.2169, 0.0935, 0.8491], ["Ca", 0.888, 0.9429, 0.9201], ["O", 0.4611, 0.2992, 0.4952], ["O", 0.1078, 0.0575, 0.6618], ["O", 0.0127, 0.0596, 0.7912], ["O", 0.7947, 0.4372, 0.9601], ["O", 0.2241, 0.4813, 0.5045], ["O", 0.9276, 0.2495, 0.6241], ["O", 0.469, 0.9647, 0.4414], ["Ca", 0.7266, 0.2095, 0.6224], ["Ca", 0.1555, 0.1613, 0.9256], ["O", 0.8947, 0.8494, 0.4211], ["Ca", 0.6812, 0.5492, 0.6612], ["O", 0.9147, 0.8502, 0.8554], ["O", 0.4292, 0.9428, 0.7839], ["O", 0.7138, 0.5133, 0.7252], ["Ca", 0.5129, 0.1247, 0.7755], ["Sc", 0.046, 0.4703, 0.5165], ["O", 0.8948, 0.6638, 0.796], ["Ca", 0.2941, 0.9543, 0.89], ["Ca", 0.5652, 0.9199, 0.8299], ["Ca", 0.2478, 0.9938, 0.4512], ["O", 0.2342, 0.1209, 0.7419], ["O", 0.9972, 0.7264, 0.9459], ["O", 0.658, 0.1397, 0.7329], ["Ca", 0.4247, 0.6736, 0.8407], ["O", 0.2748, 0.7811, 0.8646], ["Sc", 0.9854, 0.8082, 0.4774], ["O", 0.351, 0.912, 0.672], ["Sc", 0.5589, 0.3158, 0.5442], ["O", 0.5274, 0.6122, 0.6175], ["O", 0.4498, 0.1367, 0.6353], ["O", 0.9812, 0.2535, 0.9515], ["Sc", 0.2956, 0.2479, 0.8461], ["O", 0.6333, 0.2974, 0.8846], ["O", 0.9888, 0.4544, 0.4501], ["O", 0.2037, 0.2044, 0.437], ["O", 0.6483, 0.3527, 0.6577], ["Ca", 0.5119, 0.1179, 0.4846], ["Ca", 0.0471, 0.0187, 0.7242], ["O", 0.903, 0.0827, 0.5649], ["O", 0.5562, 0.2146, 0.9628], ["O", 0.4997, 0.5695, 0.4377], ["Ca", 0.1984, 0.9249, 0.6233], ["Ca", 0.2925, 0.9043, 0.5349], ["Ca", 0.2472, 0.4517, 0.5967], ["Ca", 0.9145, 0.4352, 0.7343], ["Ca", 0.0144, 0.485, 0.8214], ["Ca", 0.0189, 0.6458, 0.6427], ["O", 0.8738, 0.9045, 0.7352], ["O", 0.0668, 0.564, 0.8766], ["O", 0.0714, 0.4294, 0.5723], ["O", 0.7348, 0.997, 0.6379], ["Ca", 0.9979, 0.062, 0.8537], ["O", 0.4621, 0.5432, 0.7958], ["Ca", 0.6129, 0.6468, 0.9093], ["Ca", 0.9005, 0.7159, 0.5548], ["Ca", 0.2619, 0.2709, 0.4968], ["O", 0.3916, 0.8799, 0.5912]]}, "structure_after_r2scan": {"lattice_angstrom": [[11.361, 0.0, 0.0], [0.0, 11.361, 0.0], [0.0, 0.0, 35.528]], "sites_fractional": [["Ge", 0.9726, 0.9827, 0.4021], ["Ge", 0.2706, 0.2723, 0.3976], ["Ge", 0.0258, 0.5189, 0.4057], ["Ge", 0.2305, 0.7324, 0.394], ["Ge", 0.5246, 0.0203, 0.3987], ["Ge", 0.7235, 0.2403, 0.4038], ["Ge", 0.4683, 0.4903, 0.3971], ["Ge", 0.772, 0.7557, 0.4046], ["Ge", 0.1247, 0.3792, 0.3609], ["Ge", 0.3806, 0.1281, 0.3597], ["Ge", 0.1178, 0.881, 0.36], ["Ge", 0.3666, 0.6223, 0.355], ["Ge", 0.6194, 0.3778, 0.3621], ["Ge", 0.8628, 0.1258, 0.3626], ["Ge", 0.6345, 0.8724, 0.3626], ["Ge", 0.8793, 0.6197, 0.3634], ["Ge", 0.9974, 0.2486, 0.3219], ["Ge", 0.2508, 0.0018, 0.3205], ["Ge", 0.9972, 0.7484, 0.3206], ["Ge", 0.2445, 0.4959, 0.3174], ["Ge", 0.5026, 0.2526, 0.3194], ["Ge", 0.7494, 0.9988, 0.3198], ["Ge", 0.5022, 0.7521, 0.3206], ["Ge", 0.7503, 0.4994, 0.3217], ["Ge", 0.125, 0.125, 0.2798], ["Ge", 0.375, 0.375, 0.2798], ["Ge", 0.125, 0.625, 0.2798], ["Ge", 0.375, 0.875, 0.2798], ["Ge", 0.625, 0.125, 0.2798], ["Ge", 0.875, 0.375, 0.2798], ["Ge", 0.625, 0.625, 0.2798], ["Ge", 0.875, 0.875, 0.2798], ["Ge", 0.0, 0.0, 0.2398], ["Ge", 0.25, 0.25, 0.2398], ["Ge", 0.0, 0.5, 0.2398], ["Ge", 0.25, 0.75, 0.2398], ["Ge", 0.5, 0.0, 0.2398], ["Ge", 0.75, 0.25, 0.2398], ["Ge", 0.5, 0.5, 0.2398], ["Ge", 0.75, 0.75, 0.2398], ["Ge", 0.125, 0.375, 0.1999], ["Ge", 0.375, 0.125, 0.1999], ["Ge", 0.125, 0.875, 0.1999], ["Ge", 0.375, 0.625, 0.1999], ["Ge", 0.625, 0.375, 0.1999], ["Ge", 0.875, 0.125, 0.1999], ["Ge", 0.625, 0.875, 0.1999], ["Ge", 0.875, 0.625, 0.1999], ["Ge", 0.0, 0.25, 0.1599], ["Ge", 0.25, 0.0, 0.1599], ["Ge", 0.0, 0.75, 0.1599], ["Ge", 0.25, 0.5, 0.1599], ["Ge", 0.5, 0.25, 0.1599], ["Ge", 0.75, 0.0, 0.1599], ["Ge", 0.5, 0.75, 0.1599], ["Ge", 0.75, 0.5, 0.1599], ["Ge", 0.125, 0.125, 0.1199], ["Ge", 0.375, 0.375, 0.1199], ["Ge", 0.125, 0.625, 0.1199], ["Ge", 0.375, 0.875, 0.1199], ["Ge", 0.625, 0.125, 0.1199], ["Ge", 0.875, 0.375, 0.1199], ["Ge", 0.625, 0.625, 0.1199], ["Ge", 0.875, 0.875, 0.1199], ["Ge", 0.0066, 0.9956, 0.0786], ["Ge", 0.2487, 0.2499, 0.0806], ["Ge", 0.0014, 0.5001, 0.0784], ["Ge", 0.2532, 0.7485, 0.0769], ["Ge", 0.5035, 0.9964, 0.08], ["Ge", 0.752, 0.2498, 0.0803], ["Ge", 0.4975, 0.5046, 0.08], ["Ge", 0.7543, 0.7467, 0.08], ["Ge", 0.1299, 0.3759, 0.0387], ["Ge", 0.3788, 0.1259, 0.0424], ["Ge", 0.1315, 0.8722, 0.0343], ["Ge", 0.3805, 0.6256, 0.0351], ["Ge", 0.6264, 0.3791, 0.043], ["Ge", 0.8809, 0.1274, 0.0411], ["Ge", 0.6299, 0.8702, 0.0401], ["Ge", 0.8769, 0.6253, 0.0373], ["Ge", 0.0196, 0.2338, 0.9996], ["Ge", 0.2501, 0.0225, 0.9987], ["Ge", 0.9823, 0.7658, 0.9947], ["Ge", 0.2719, 0.4775, 0.9972], ["Ge", 0.4895, 0.2677, 0.005], ["Ge", 0.772, 0.9859, 0.0037], ["Ge", 0.5336, 0.7314, 0.9957], ["Ge", 0.734, 0.5081, 0.0002], ["O", 0.0786, 0.9769, 0.9073], ["O", 0.2387, 0.3191, 0.6511], ["Ca", 0.9344, 0.5393, 0.9259], ["O", 0.7289, 0.0368, 0.9592], ["Ca", 0.7388, 0.9787, 0.5478], ["O", 0.3219, 0.0693, 0.5032], ["O", 0.8233, 0.5908, 0.6173], ["O", 0.8802, 0.8845, 0.9854], ["O", 0.6945, 0.7835, 0.5676], ["O", 0.9725, 0.8199, 0.6145], ["O", 0.3901, 0.3751, 0.9835], ["O", 0.966, 0.6147, 0.7034], ["Ca", 0.7604, 0.7911, 0.6284], ["O", 0.1392, 0.4536, 0.746], ["O", 0.5764, 0.1249, 0.5437], ["O", 0.2106, 0.5944, 0.6397], ["O", 0.6188, 0.7414, 0.849], ["O", 0.7207, 0.7026, 0.4472], ["Ca", 0.4533, 0.326, 0.6366], ["O", 0.4602, 0.5222, 0.8855], ["Ca", 0.8725, 0.4157, 0.589], ["Ca", 0.5091, 0.5803, 0.7389], ["O", 0.1365, 0.8714, 0.4899], ["Ca", 0.4974, 0.7438, 0.565], ["O", 0.1826, 0.3568, 0.8225], ["O", 0.4322, 0.405, 0.7191], ["Ca", 0.3702, 0.703, 0.6523], ["Ca", 0.8247, 0.1552, 0.7716], ["O", 0.3982, 0.3224, 0.5743], ["Ca", 0.3336, 0.8544, 0.7317], ["Ca", 0.99, 0.2514, 0.4513], ["Ca", 0.0441, 0.2173, 0.5723], ["O", 0.6706, 0.7668, 0.6864], ["O", 0.9545, 0.2222, 0.7218], ["Ca", 0.0256, 0.0243, 0.52], ["O", 0.4315, 0.2727, 0.8141], ["O", 0.5182, 0.7993, 0.952], ["Ca", 0.9292, 0.0197, 0.6214], ["O", 0.666, 0.0855, 0.814], ["Ca", 0.2157, 0.6727, 0.4835], ["Sc", 0.6649, 0.134, 0.8669], ["Ca", 0.4965, 0.7622, 0.4561], ["Ca", 0.289, 0.1213, 0.6794], ["Ca", 0.9622, 0.8569, 0.7885], ["Ca", 0.7704, 0.2403, 0.9382], ["O", 0.6813, 0.3532, 0.5797], ["O", 0.6188, 0.131, 0.4207], ["Ca", 0.7472, 0.4986, 0.4792], ["O", 0.0265, 0.6571, 0.5043], ["O", 0.5337, 0.0223, 0.884], ["O", 0.7928, 0.6155, 0.8903], ["Ca", 0.4701, 0.3444, 0.921], ["Ca", 0.5542, 0.4163, 0.8376], ["O", 0.908, 0.3408, 0.7912], ["Ca", 0.2233, 0.0003, 0.7924], ["Ca", 0.0471, 0.2495, 0.6675], ["O", 0.6304, 0.6124, 0.9793], ["Ca", 0.5279, 0.0076, 0.9458], ["Ca", 0.0797, 0.7583, 0.8871], ["Ca", 0.0847, 0.2537, 0.7703], ["O", 0.3151, 0.0167, 0.9536], ["O", 0.7866, 0.3012, 0.4437], ["O", 0.8878, 0.8746, 0.5136], ["Ca", 0.7146, 0.9684, 0.7029], ["Ca", 0.669, 0.5518, 0.5714], ["O", 0.8559, 0.5147, 0.5319], ["O", 0.3044, 0.7865, 0.4331], ["O", 0.8259, 0.1094, 0.8888], ["O", 0.0521, 0.2677, 0.509], ["O", 0.1434, 0.8467, 0.7567], ["Ca", 0.1279, 0.6551, 0.7363], ["O", 0.2059, 0.518, 0.956], ["Ca", 0.259, 0.4677, 0.6924], ["Ca", 0.6183, 0.3276, 0.7163], ["Sc", 0.7995, 0.7119, 0.8455], ["Ca", 0.8072, 0.6994, 0.7299], ["Ca", 0.3247, 0.407, 0.7764], ["Ca", 0.5051, 0.9561, 0.6369], ["Ca", 0.2404, 0.4958, 0.895], ["Ca", 0.3808, 0.1167, 0.5731], ["O", 0.1252, 0.638, 0.4193], ["O", 0.288, 0.2958, 0.9003], ["O", 0.0193, 0.0429, 0.445], ["Ca", 0.4229, 0.4868, 0.4893], ["O", 0.1678, 0.0441, 0.5709], ["O", 0.1402, 0.1333, 0.9892], ["O", 0.3937, 0.7354, 0.5099], ["O", 0.5897, 0.4874, 0.5194], ["O", 0.3345, 0.6606, 0.7153], ["O", 0.3644, 0.386, 0.4166], ["O", 0.2123, 0.0892, 0.8506], ["Ca", 0.8842, 0.9411, 0.9205], ["O", 0.4544, 0.2964, 0.4943], ["O", 0.0984, 0.0562, 0.6612], ["O", 0.0086, 0.0575, 0.7915], ["O", 0.7897, 0.4346, 0.9613], ["O", 0.2203, 0.4795, 0.5043], ["O", 0.9176, 0.2464, 0.6225], ["O", 0.4667, 0.9639, 0.4407], ["Ca", 0.7158, 0.2084, 0.6216], ["Ca", 0.1507, 0.1601, 0.9256], ["O", 0.8952, 0.8518, 0.4204], ["Ca", 0.6724, 0.5474, 0.6602], ["O", 0.9098, 0.8502, 0.8565], ["O", 0.4226, 0.9424, 0.7844], ["O", 0.7055, 0.5122, 0.7248], ["Ca", 0.5076, 0.1244, 0.7756], ["Sc", 0.0414, 0.4688, 0.5157], ["O", 0.8861, 0.6643, 0.797], ["Ca", 0.2842, 0.9485, 0.8915], ["Ca", 0.5605, 0.9196, 0.8299], ["Ca", 0.2446, 0.9926, 0.4501], ["O", 0.2263, 0.119, 0.7414], ["O", 0.9972, 0.7211, 0.948], ["O", 0.6518, 0.1383, 0.7331], ["Ca", 0.4212, 0.6714, 0.8421], ["O", 0.2686, 0.7735, 0.8671], ["Sc", 0.9797, 0.8002, 0.4763], ["O", 0.3412, 0.9074, 0.6711], ["Sc", 0.5514, 0.3139, 0.5435], ["O", 0.5215, 0.6189, 0.6168], ["O", 0.4418, 0.1329, 0.6351], ["O", 0.9786, 0.2541, 0.9526], ["Sc", 0.2884, 0.245, 0.8471], ["O", 0.6296, 0.2948, 0.8854], ["O", 0.9858, 0.4569, 0.4487], ["O", 0.2052, 0.2066, 0.4369], ["O", 0.6367, 0.3506, 0.6576], ["Ca", 0.5067, 0.1165, 0.4839], ["Ca", 0.0414, 0.0163, 0.7235], ["O", 0.8964, 0.0793, 0.5628], ["O", 0.5536, 0.2122, 0.9637], ["O", 0.505, 0.5688, 0.4373], ["Ca", 0.1885, 0.9247, 0.6223], ["Ca", 0.2823, 0.9032, 0.5336], ["Ca", 0.2385, 0.4473, 0.5962], ["Ca", 0.9061, 0.4342, 0.7349], ["Ca", 0.0119, 0.4798, 0.8215], ["Ca", 0.0103, 0.6427, 0.6424], ["O", 0.8656, 0.9058, 0.7359], ["O", 0.0616, 0.558, 0.878], ["O", 0.0635, 0.4266, 0.5713], ["O", 0.7278, 0.9959, 0.6372], ["Ca", 0.9932, 0.0564, 0.8539], ["O", 0.4548, 0.5407, 0.7974], ["Ca", 0.608, 0.6482, 0.9105], ["Ca", 0.8943, 0.7128, 0.5542], ["Ca", 0.2567, 0.2683, 0.4975], ["O", 0.3874, 0.8897, 0.589]]}, "definitions": "The barrier for holes is the channel's valence edge less the insulator's, and that for electrons is the insulator's conduction edge less the channel's. By our own rule, the glass's valence edge passes over one filled level for every 20 anions, which in oxides usually puts it 0.2 to 0.7 eV under the highest, and with nitrogen can put it further. Its conduction edge passes over up to as many empty levels that are spread over fewer than ten atoms.", "run_times": ["r²SCAN and HSE06 on the channel's crystal in our DFT code (8 atoms): 44 s on 16 vCPUs (Intel Xeon).", "melt, quench and vibrations of the glass with PET-MAD, 6 runs (115 atoms): 2,684 to 2,909 s each on 4 vCPUs (AMD EPYC).", "r²SCAN relaxation of the glass in our DFT code, 6 runs (115 atoms): 146 to 559 s each on 16 vCPUs (AMD EPYC, Intel Xeon).", "levels of the glass in our DFT code, once with HSE06 and twice with dielectric-dependent PBE0, 6 runs (115 atoms): 338 to 557 s each on 16 vCPUs (AMD EPYC, Intel Xeon).", "melt and quench of the insulator on the channel with PET-MAD, 10 runs (237 atoms): 529 to 1,147 s each on 16 vCPUs (AMD EPYC, Intel Xeon).", "r²SCAN relaxation of the stack in our DFT code, 10 runs (237 atoms): 375 to 648 s each on 16 vCPUs (AMD EPYC, Intel Xeon)."]}